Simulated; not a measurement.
{"formula": "C10H6Cl2N2S2", "space_group": "P-1", "property": "Bader charges", "method": {"name": "r²SCAN+rVV10, with Bader's analysis of the density", "program": "our DFT code", "known_error": "In our tests on over 100 crystals, our DFT code's and VASP's mean charges of an element differed by 0.01 e in the median, and by about 0.3 e at most, in perchlorates, where our DFT code's match a calculation with all the electrons."}, "notes": ["Sites are numbered by element in the order of the structure's list, and are given only where an element's atoms differ by 0.05 e or more.", "A Bader charge is not an oxidation state: in a salt it's usually smaller, and in an alloy it also counts how the atoms share the space.", "Our own script averages the atoms' charges, and gives any maximum of the density on a bond between two like atoms of a non-metal or metalloid to those atoms.", "The remaining notes are on the crystal's structure and ground state.", "In a crystal of molecules, the gap in r²SCAN+rVV10 was typically 35 to 45% narrower than by G₀W₀ in our tests."], "structure": {"cell": {"a": 6.175, "b": 7.241, "c": 12.354, "alpha": 92.78, "beta": 99.25, "gamma": 99.7}, "sites": [["C", "2i", 0.0782, 0.4712, 0.1072], ["C", "2i", 0.0962, 0.0689, 0.914], ["C", "2i", 0.1211, 0.9001, 0.2652], ["C", "2i", 0.1394, 0.9903, 0.0989], ["C", "2i", 0.1546, 0.5721, 0.9358], ["C", "2i", 0.1672, 0.6541, 0.7671], ["C", "2i", 0.197, 0.8689, 0.3816], ["C", "2i", 0.2348, 0.5432, 0.0445], ["C", "2i", 0.2373, 0.0624, 0.0122], ["C", "2i", 0.2645, 0.7201, 0.671], ["H", "2i", 0.0721, 0.7763, 0.4159], ["H", "2i", 0.1572, 0.7966, 0.6188], ["H", "2i", 0.3541, 0.8174, 0.3919], ["H", "2i", 0.4117, 0.5735, 0.0772], ["H", "2i", 0.4151, 0.1142, 0.0249], ["H", "2i", 0.4296, 0.8046, 0.6981], ["N", "2i", 0.2552, 0.9688, 0.2008], ["N", "2i", 0.2865, 0.6417, 0.8621], ["S", "2i", 0.1214, 0.4175, 0.2429], ["S", "2i", 0.1631, 0.1464, 0.7912], ["Cl", "2i", 0.2535, 0.092, 0.4643], ["Cl", "2i", 0.2995, 0.5211, 0.5841]], "relaxed_in": "r²SCAN+rVV10", "starting_structure": "a measured one from the Crystallography Open Database"}, "values": {"mean_charges_e": {"C": 0.19, "H": 0.11, "N": -1.27, "S": 0.25, "Cl": -0.29}, "charges_of_unlike_sites_e": {"C1": -0.22, "C2": -0.22, "C3": 0.56, "C4": 0.49, "C5": 0.48, "C6": 0.56, "C7": 0.11, "C8": 0.03, "C9": 0.03, "C10": 0.11, "H1": 0.11, "H2": 0.1, "H3": 0.12, "H4": 0.1, "H5": 0.12, "H6": 0.15}, "mean_basin_volumes_Å3": {"C": 8.9, "H": 5.8, "N": 16.3, "S": 25.5, "Cl": 29.2}}, "ground_state": {"method": "r²SCAN+rVV10", "program": "our DFT code", "energy_above_hull_meV_per_atom": 277, "magnetic_order": "none"}, "run_times": {"this_property": ["Our DFT code, r²SCAN+rVV10 single point with Bader charges (44 atoms, 80 k-points): 24 s on 16 vCPUs (AMD EPYC)."]}}